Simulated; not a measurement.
{"formula": "CaYGa2", "space_group": "Fm-3m", "property": "plasma frequency and Fermi velocity", "method": {"name": "r²SCAN", "program": "The DFT code and BoltzTraP2 26.3.1", "known_error": "In our tests on 28 metals, its plasma frequencies missed the measured ones by 13% in the median and were mostly too high, most of all in the magnets Fe and FeSn, at 1.7 and 2.6 times the measured."}, "notes": ["BoltzTraP2 interpolated the bands from 84 irreducible k-points. The sums over the Fermi surface are at 300 K, without spin–orbit coupling. The plasma frequency is Drude's, unscreened. All electrons are taken to have one mean free path λ, which isn't calculated. Correlations that make electrons heavier are left out."], "values": {"plasma_frequency_eV": 5.3, "rms_fermi_velocity_1e5_m_per_s": 7.39, "resistivity_times_mean_free_path_1e-16_ohm_m2": 13.9}, "structure": {"cell": {"a": 7.199}, "sites": [["Ca", "4a", 0, 0, 0], ["Y", "4b", 0.5, 0.5, 0.5], ["Ga", "8c", 0.25, 0.25, 0.25]], "relaxed_in": "r²SCAN", "starting_structure": "a calculated one from the Alexandria database"}, "ground_state": {"method": "r²SCAN", "program": "dft", "energy_above_hull_meV_per_atom": 101, "magnetic_order": "none"}, "notes_on_the_results": {"notes": ["On their own k-mesh, these sums have 0.46 states per eV and atom at the Fermi level."]}, "run_times": {"this_property": ["r²SCAN single point with band energies, 3 runs (4 atoms, 8×8×8 k-mesh): from 5 s (bands at 35 k-points) to 6 s (bands at 320 k-points) on 4 vCPUs (AMD EPYC), summing to 16 s.", "BoltzTraP2, band interpolation and Boltzmann transport, 2 runs (4 atoms, 4 bands): 10 s (84 irreducible k-points) and 12 s (35 irreducible k-points) on 4 vCPUs (AMD EPYC).", "Together these used 2.5 vCPU-minutes."]}}